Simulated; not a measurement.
{"material": "amorphous Al₀.₆Zr₀.₄O₁.₄₆N₀.₁₆ on GaN", "family": "amorphous insulators on GaN and silicon carbide", "design": {"channel": "GaN", "host": "Al", "guest": "Zr", "share": 0.4, "nitrogen": 0.1}, "what": "one periodic stack of amorphous Al₀.₆Zr₀.₄O₁.₄₆N₀.₁₆ and GaN(0001), with two interfaces", "formula": "Al27Ga120Zr18H18N127O75", "method": "Quenched from the melt with the learned potential PET-MAD, and partly relaxed in r²SCAN with the channel's inner planes held. The barriers use this stack's line-up, HSE06 edges for the channel, and dielectric-dependent PBE0 edges for the vibrating glass. The channel is two mirrored halves, whose backs are capped with hydrogen and face each other across a gap.", "check_against_measurements": {"summary": "Barriers for holes were compared with 18 photoemission values from three groups, mostly of simple oxides on GaN. A change of insulator within one group's values was 0.63 eV off, against 1.03 eV for predicting no change, but among the metal oxides alone it was hardly better than predicting no change. Barriers for electrons failed the same check (1.6 eV off, no better than no change), and oxynitrides, the interface's own dipole and the other properties are unchecked.", "properties": {"barrier for holes": {"bar": "missed, with an error in a change of 0.63 eV, where 0.5 was allowed and predicting no change gives 1.03", "least_change_taken_as_resolved": "0.65 eV"}}, "failed": {"barrier for electrons": "an error in a change of 1.63 eV, against a bar of 0.50 and 1.60 for predicting no change"}}, "known_limit": "Against 12 measured cases on GaN and SiC, ten of this method's conduction edges were within about 0.8 eV, as often high as low. MgO's was about 3 eV too low, and that of an oxide of Al and Ti 1.5 eV too high. So a change in the barrier for electrons between insulators was no better than predicting none.", "caveats": ["By our own rule, a cell is partly crystallised if its cations' strongest Bragg peak is over half a perfect crystal's. Glassy ones have 0.15 to 0.4 of it, and some lie between.", "The hybrid's gaps of these glasses can miss those of real films by about 2 eV either way. Silica's is 9.9 eV against a measured 8.9 (Afanas'ev and Stesmans, 2000), and MgO's barriers on GaN are 2.3 eV for holes and 0.1 for electrons, against a measured 1.2 and 2.8 (Supardan and colleagues, 2019)."], "against_photoemission": "This very pair wasn't compared. In the check's Al₂O₃ on GaN, the insulator's conduction edge over the channel's valence edge is 0.13 eV above the median of 3 series of measurements (whose values span 0.8 eV), and the barrier for holes is within 0.1 eV of the median of 2 series of measurements (whose values span 0.8 eV). In the check's Al₀.₆₄Ti₀.₃₆O₁.₆₈ on GaN, the insulator's conduction edge over the channel's valence edge is 1.55 eV above one group's measured value, and the barrier for holes is 0.66 eV above one group's measured value. Nitrogen moves the valence edge, and this design may miss by another amount.", "quench_ps": 13.8, "partly_crystallised": false, "strongest_bragg_peak_of_the_cations": 0.172, "barriers_ev": {"electrons": 2.013, "holes": 0.585}, "r2scan_gap_at_one_k_point_ev": 1.752, "largest_force_left_ev_angstrom": 0.139, "structure_from_learned_potential": {"lattice_angstrom": [[9.567, 5.524, 0.0], [-9.567, 5.524, 0.0], [0.0, 0.0, 45.962]], "sites_fractional": [["Ga", 0.9986, 0.5073, 0.6093], ["Ga", 0.1708, 0.8382, 0.6086], ["Ga", 0.0079, 0.004, 0.6108], ["Ga", 0.1453, 0.326, 0.6145], ["Ga", 0.3366, 0.6706, 0.6102], ["Ga", 0.3312, 0.1682, 0.6098], ["Ga", 0.4953, 0.4991, 0.6105], ["Ga", 0.6728, 0.8361, 0.6082], ["Ga", 0.5082, 0.0097, 0.6092], ["Ga", 0.6692, 0.3398, 0.6104], ["Ga", 0.8346, 0.674, 0.6096], ["Ga", 0.8563, 0.1813, 0.6139], ["N", 0.1696, 0.6703, 0.5965], ["N", 0.3387, 0.0033, 0.5955], ["N", 0.1674, 0.1738, 0.5967], ["N", 0.3228, 0.4962, 0.5985], ["N", 0.5046, 0.838, 0.5965], ["N", 0.5003, 0.3336, 0.5965], ["N", 0.6653, 0.6667, 0.5958], ["N", 0.8401, 0.0061, 0.5976], ["N", 0.6802, 0.1758, 0.5982], ["N", 0.8326, 0.5067, 0.5963], ["N", 0.0025, 0.8367, 0.5958], ["N", 0.0005, 0.3467, 0.5945], ["Ga", 0.1669, 0.6665, 0.5538], ["Ga", 0.3342, 0.0006, 0.5534], ["Ga", 0.1668, 0.1684, 0.5543], ["Ga", 0.3304, 0.4983, 0.5552], ["Ga", 0.5003, 0.8338, 0.5538], ["Ga", 0.5001, 0.3332, 0.5541], ["Ga", 0.6663, 0.666, 0.5536], ["Ga", 0.835, 0.0021, 0.5545], ["Ga", 0.6702, 0.1687, 0.5548], ["Ga", 0.8333, 0.5006, 0.5538], ["Ga", 0.0, 0.834, 0.5536], ["Ga", 0.0004, 0.3346, 0.5535], ["N", 0.0, 0.5, 0.54], ["N", 0.1667, 0.8333, 0.54], ["N", 0.0, 0.0, 0.54], ["N", 0.1667, 0.3333, 0.54], ["N", 0.3333, 0.6667, 0.54], ["N", 0.3333, 0.1667, 0.54], ["N", 0.5, 0.5, 0.54], ["N", 0.6667, 0.8333, 0.54], ["N", 0.5, 0.0, 0.54], ["N", 0.6667, 0.3333, 0.54], ["N", 0.8333, 0.6667, 0.54], ["N", 0.8333, 0.1667, 0.54], ["Ga", 0.0, 0.5, 0.4974], ["Ga", 0.1667, 0.8333, 0.4974], ["Ga", 0.0, 0.0, 0.4974], ["Ga", 0.1667, 0.3333, 0.4974], ["Ga", 0.3333, 0.6667, 0.4974], ["Ga", 0.3333, 0.1667, 0.4974], ["Ga", 0.5, 0.5, 0.4974], ["Ga", 0.6667, 0.8333, 0.4974], ["Ga", 0.5, 0.0, 0.4974], ["Ga", 0.6667, 0.3333, 0.4974], ["Ga", 0.8333, 0.6667, 0.4974], ["Ga", 0.8333, 0.1667, 0.4974], ["N", 0.1667, 0.6667, 0.4835], ["N", 0.3333, 1.0, 0.4835], ["N", 0.1667, 0.1667, 0.4835], ["N", 0.3333, 0.5, 0.4835], ["N", 0.5, 0.8333, 0.4835], ["N", 0.5, 0.3333, 0.4835], ["N", 0.6667, 0.6667, 0.4835], ["N", 0.8333, 1.0, 0.4835], ["N", 0.6667, 0.1667, 0.4835], ["N", 0.8333, 0.5, 0.4835], ["N", 0.0, 0.8333, 0.4835], ["N", 1.0, 0.3333, 0.4835], ["Ga", 0.1667, 0.6667, 0.4409], ["Ga", 0.3333, 1.0, 0.4409], ["Ga", 0.1667, 0.1667, 0.4409], ["Ga", 0.3333, 0.5, 0.4409], ["Ga", 0.5, 0.8333, 0.4409], ["Ga", 0.5, 0.3333, 0.4409], ["Ga", 0.6667, 0.6667, 0.4409], ["Ga", 0.8333, 1.0, 0.4409], ["Ga", 0.6667, 0.1667, 0.4409], ["Ga", 0.8333, 0.5, 0.4409], ["Ga", 0.0, 0.8333, 0.4409], ["Ga", 1.0, 0.3333, 0.4409], ["N", 0.0, 0.5, 0.427], ["N", 0.1667, 0.8333, 0.427], ["N", 0.0, 0.0, 0.427], ["N", 0.1667, 0.3333, 0.427], ["N", 0.3333, 0.6667, 0.427], ["N", 0.3333, 0.1667, 0.427], ["N", 0.5, 0.5, 0.427], ["N", 0.6667, 0.8333, 0.427], ["N", 0.5, 0.0, 0.427], ["N", 0.6667, 0.3333, 0.427], ["N", 0.8333, 0.6667, 0.427], ["N", 0.8333, 0.1667, 0.427], ["Ga", 0.0, 0.5, 0.3844], ["Ga", 0.1667, 0.8333, 0.3844], ["Ga", 0.0, 0.0, 0.3844], ["Ga", 0.1667, 0.3333, 0.3844], ["Ga", 0.3333, 0.6667, 0.3844], ["Ga", 0.3333, 0.1667, 0.3844], ["Ga", 0.5, 0.5, 0.3844], ["Ga", 0.6667, 0.8333, 0.3844], ["Ga", 0.5, 0.0, 0.3844], ["Ga", 0.6667, 0.3333, 0.3844], ["Ga", 0.8333, 0.6667, 0.3844], ["Ga", 0.8333, 0.1667, 0.3844], ["N", 0.1667, 0.6667, 0.3705], ["N", 0.3333, 1.0, 0.3705], ["N", 0.1667, 0.1667, 0.3705], ["N", 0.3333, 0.5, 0.3705], ["N", 0.5, 0.8333, 0.3705], ["N", 0.5, 0.3333, 0.3705], ["N", 0.6667, 0.6667, 0.3705], ["N", 0.8333, 1.0, 0.3705], ["N", 0.6667, 0.1667, 0.3705], ["N", 0.8333, 0.5, 0.3705], ["N", 0.0, 0.8333, 0.3705], ["N", 1.0, 0.3333, 0.3705], ["H", 0.3333, 1.0, 0.3483], ["H", 0.1667, 0.1667, 0.3483], ["H", 0.3333, 0.5, 0.3483], ["H", 0.5, 0.8333, 0.3483], ["H", 0.6667, 0.6667, 0.3483], ["H", 0.6667, 0.1667, 0.3483], ["H", 0.8333, 0.5, 0.3483], ["H", 0.0, 0.8333, 0.3483], ["H", 1.0, 0.3333, 0.3483], ["Ga", 0.9985, 0.4978, 0.0033], ["Ga", 0.1744, 0.8341, 0.0014], ["Ga", 0.0093, 0.0032, 0.001], ["Ga", 0.1683, 0.3331, 0.0022], ["Ga", 0.3346, 0.6628, 0.0003], ["Ga", 0.3369, 0.174, 0.9977], ["Ga", 0.5122, 0.5046, 0.9966], ["Ga", 0.6703, 0.833, 0.0015], ["Ga", 0.4997, 0.9964, 0.0007], ["Ga", 0.665, 0.3323, 0.9991], ["Ga", 0.8411, 0.6717, 0.9998], ["Ga", 0.8333, 0.1656, 0.0029], ["N", 0.1682, 0.6651, 0.0148], ["N", 0.3374, 0.0058, 0.013], ["N", 0.1719, 0.1691, 0.0149], ["N", 0.3416, 0.4998, 0.0128], ["N", 0.5016, 0.8298, 0.0146], ["N", 0.5032, 0.3369, 0.013], ["N", 0.6737, 0.6695, 0.0139], ["N", 0.839, 1.0, 0.0139], ["N", 0.6641, 0.1656, 0.0147], ["N", 0.8313, 0.5012, 0.0137], ["N", 0.0072, 0.8346, 0.0144], ["N", 0.0005, 0.3313, 0.0158], ["Ga", 0.1673, 0.6668, 0.0571], ["Ga", 0.3342, 0.0019, 0.0561], ["Ga", 0.168, 0.1669, 0.0568], ["Ga", 0.3357, 0.5004, 0.0559], ["Ga", 0.5001, 0.8328, 0.0569], ["Ga", 0.5002, 0.3341, 0.0556], ["Ga", 0.667, 0.6662, 0.0563], ["Ga", 0.8343, 0.9998, 0.0568], ["Ga", 0.6657, 0.1669, 0.0568], ["Ga", 0.832, 0.5, 0.0565], ["Ga", 0.0006, 0.8331, 0.0567], ["Ga", 0.0003, 0.3328, 0.0577], ["N", 0.0, 0.5, 0.0704], ["N", 0.1667, 0.8333, 0.0704], ["N", 0.0, 0.0, 0.0704], ["N", 0.1667, 0.3333, 0.0704], ["N", 0.3333, 0.6667, 0.0704], ["N", 0.3333, 0.1667, 0.0704], ["N", 0.5, 0.5, 0.0704], ["N", 0.6667, 0.8333, 0.0704], ["N", 0.5, 0.0, 0.0704], ["N", 0.6667, 0.3333, 0.0704], ["N", 0.8333, 0.6667, 0.0704], ["N", 0.8333, 0.1667, 0.0704], ["Ga", 0.0, 0.5, 0.113], ["Ga", 0.1667, 0.8333, 0.113], ["Ga", 0.0, 0.0, 0.113], ["Ga", 0.1667, 0.3333, 0.113], ["Ga", 0.3333, 0.6667, 0.113], ["Ga", 0.3333, 0.1667, 0.113], ["Ga", 0.5, 0.5, 0.113], ["Ga", 0.6667, 0.8333, 0.113], ["Ga", 0.5, 0.0, 0.113], ["Ga", 0.6667, 0.3333, 0.113], ["Ga", 0.8333, 0.6667, 0.113], ["Ga", 0.8333, 0.1667, 0.113], ["N", 0.1667, 0.6667, 0.1269], ["N", 0.3333, 1.0, 0.1269], ["N", 0.1667, 0.1667, 0.1269], ["N", 0.3333, 0.5, 0.1269], ["N", 0.5, 0.8333, 0.1269], ["N", 0.5, 0.3333, 0.1269], ["N", 0.6667, 0.6667, 0.1269], ["N", 0.8333, 1.0, 0.1269], ["N", 0.6667, 0.1667, 0.1269], ["N", 0.8333, 0.5, 0.1269], ["N", 0.0, 0.8333, 0.1269], ["N", 1.0, 0.3333, 0.1269], ["Ga", 0.1667, 0.6667, 0.1695], ["Ga", 0.3333, 1.0, 0.1695], ["Ga", 0.1667, 0.1667, 0.1695], ["Ga", 0.3333, 0.5, 0.1695], ["Ga", 0.5, 0.8333, 0.1695], ["Ga", 0.5, 0.3333, 0.1695], ["Ga", 0.6667, 0.6667, 0.1695], ["Ga", 0.8333, 1.0, 0.1695], ["Ga", 0.6667, 0.1667, 0.1695], ["Ga", 0.8333, 0.5, 0.1695], ["Ga", 0.0, 0.8333, 0.1695], ["Ga", 1.0, 0.3333, 0.1695], ["N", 0.0, 0.5, 0.1834], ["N", 0.1667, 0.8333, 0.1834], ["N", 0.0, 0.0, 0.1834], ["N", 0.1667, 0.3333, 0.1834], ["N", 0.3333, 0.6667, 0.1834], ["N", 0.3333, 0.1667, 0.1834], ["N", 0.5, 0.5, 0.1834], ["N", 0.6667, 0.8333, 0.1834], ["N", 0.5, 0.0, 0.1834], ["N", 0.6667, 0.3333, 0.1834], ["N", 0.8333, 0.6667, 0.1834], ["N", 0.8333, 0.1667, 0.1834], ["Ga", 0.0, 0.5, 0.226], ["Ga", 0.1667, 0.8333, 0.226], ["Ga", 0.0, 0.0, 0.226], ["Ga", 0.1667, 0.3333, 0.226], ["Ga", 0.3333, 0.6667, 0.226], ["Ga", 0.3333, 0.1667, 0.226], ["Ga", 0.5, 0.5, 0.226], ["Ga", 0.6667, 0.8333, 0.226], ["Ga", 0.5, 0.0, 0.226], ["Ga", 0.6667, 0.3333, 0.226], ["Ga", 0.8333, 0.6667, 0.226], ["Ga", 0.8333, 0.1667, 0.226], ["N", 0.1667, 0.6667, 0.24], ["N", 0.3333, 1.0, 0.24], ["N", 0.1667, 0.1667, 0.24], ["N", 0.3333, 0.5, 0.24], ["N", 0.5, 0.8333, 0.24], ["N", 0.5, 0.3333, 0.24], ["N", 0.6667, 0.6667, 0.24], ["N", 0.8333, 1.0, 0.24], ["N", 0.6667, 0.1667, 0.24], ["N", 0.8333, 0.5, 0.24], ["N", 0.0, 0.8333, 0.24], ["N", 1.0, 0.3333, 0.24], ["H", 0.3333, 1.0, 0.2621], ["H", 0.1667, 0.1667, 0.2621], ["H", 0.3333, 0.5, 0.2621], ["H", 0.5, 0.8333, 0.2621], ["H", 0.6667, 0.6667, 0.2621], ["H", 0.6667, 0.1667, 0.2621], ["H", 0.8333, 0.5, 0.2621], ["H", 0.0, 0.8333, 0.2621], ["H", 1.0, 0.3333, 0.2621], ["O", 0.5726, 0.6935, 0.8527], ["Al", 0.3204, 0.8051, 0.9421], ["Zr", 0.5033, 0.1749, 0.675], ["O", 0.866, 0.162, 0.6974], ["Al", 0.5544, 0.0382, 0.892], ["O", 0.6812, 0.8399, 0.9596], ["O", 0.3066, 0.172, 0.8012], ["O", 0.1365, 0.738, 0.7637], ["O", 0.4498, 0.3113, 0.6966], ["O", 0.9867, 0.5376, 0.6507], ["O", 0.3274, 0.3679, 0.8486], ["O", 0.7806, 0.8183, 0.8119], ["O", 0.0585, 0.0091, 0.962], ["Al", 0.8999, 0.9131, 0.8908], ["Al", 0.8397, 0.8675, 0.7759], ["O", 0.3308, 0.6166, 0.7501], ["Al", 0.9746, 0.0982, 0.6736], ["O", 0.3457, 0.2176, 0.9584], ["Zr", 0.7162, 0.3779, 0.8594], ["Zr", 0.0117, 0.5768, 0.7974], ["N", 0.323, 0.9181, 0.8045], ["Zr", 0.124, 0.4767, 0.9358], ["N", 0.6149, 0.1719, 0.7089], ["O", 0.7891, 0.1478, 0.9633], ["O", 0.21, 0.9925, 0.7442], ["O", 0.1761, 0.5289, 0.6789], ["O", 0.2178, 0.8065, 0.8641], ["Al", 0.2863, 0.7195, 0.8852], ["O", 0.2823, 0.055, 0.8555], ["N", 0.7945, 0.9787, 0.7532], ["Al", 0.3264, 0.414, 0.8856], ["Al", 0.9136, 0.2701, 0.8238], ["Al", 0.2893, 0.9121, 0.7229], ["O", 0.3051, 0.5847, 0.8691], ["O", 0.7223, 0.2017, 0.8705], ["Zr", 0.7012, 0.3344, 0.7392], ["N", 0.9963, 0.2405, 0.6472], ["O", 0.9953, 0.2853, 0.7885], ["O", 0.3235, 0.0125, 0.6919], ["Al", 0.3555, 0.9465, 0.8419], ["Al", 0.6453, 0.6238, 0.878], ["O", 0.7565, 0.7506, 0.9062], ["Al", 0.1709, 0.9715, 0.6683], ["O", 0.0731, 0.9005, 0.9096], ["O", 0.7765, 0.0937, 0.8132], ["O", 0.488, 0.9437, 0.9613], ["Al", 0.2876, 0.2918, 0.7108], ["Zr", 0.978, 0.6711, 0.7308], ["Al", 0.7597, 0.7679, 0.6733], ["O", 0.2979, 0.649, 0.9608], ["O", 0.0309, 0.9956, 0.6507], ["O", 0.7609, 0.601, 0.8531], ["O", 0.5305, 0.8364, 0.698], ["Zr", 0.999, 0.9657, 0.7286], ["N", 0.8626, 0.4812, 0.7037], ["O", 0.1837, 0.833, 0.9599], ["O", 0.205, 0.7365, 0.7047], ["Zr", 0.5166, 0.3193, 0.9231], ["Zr", 0.8835, 0.1776, 0.888], ["O", 0.1611, 0.824, 0.6489], ["O", 0.549, 0.3384, 0.7605], ["Al", 0.8717, 0.7535, 0.833], ["O", 0.5022, 0.502, 0.8984], ["O", 0.7448, 0.1915, 0.7563], ["O", 0.9996, 0.2664, 0.8543], ["O", 0.4781, 0.496, 0.6486], ["Zr", 0.3413, 0.6481, 0.7083], ["O", 0.1468, 0.3248, 0.9623], ["Al", 0.525, 0.8592, 0.6602], ["Zr", 0.6864, 0.0349, 0.7206], ["Zr", 0.1868, 0.4194, 0.7668], ["Al", 0.5096, 0.4871, 0.6841], ["O", 0.6785, 0.3595, 0.6517], ["O", 0.8706, 0.7248, 0.9591], ["O", 0.6967, 0.4281, 0.8998], ["O", 0.0812, 0.4023, 0.7294], ["O", 0.3691, 0.447, 0.7927], ["O", 0.4857, 0.766, 0.8075], ["Zr", 0.1676, 0.9454, 0.786], ["Zr", 0.9836, 0.3772, 0.6908], ["O", 0.2648, 0.2903, 0.7488], ["Zr", 0.3473, 0.7811, 0.7795], ["O", 0.7963, 0.9641, 0.868], ["O", 0.4205, 0.8999, 0.7426], ["O", 0.8865, 0.5008, 0.763], ["O", 0.9792, 0.877, 0.8598], ["Al", 0.0443, 0.8549, 0.9463], ["O", 0.3508, 0.7303, 0.6503], ["O", 0.8801, 0.4148, 0.8263], ["O", 0.8257, 0.6731, 0.6507], ["O", 0.3172, 0.1257, 0.6483], ["O", 0.3623, 0.4768, 0.7031], ["O", 0.5003, 0.1482, 0.9079], ["O", 0.9799, 0.0779, 0.9096], ["O", 0.4108, 0.8608, 0.9077], ["Al", 0.8154, 0.3111, 0.9475], ["O", 0.0197, 0.0043, 0.7795], ["O", 0.667, 0.3195, 0.9583], ["O", 0.1748, 0.6557, 0.9158], ["O", 0.9214, 0.3358, 0.917], ["O", 0.54, 0.0207, 0.65], ["O", 0.3173, 0.2516, 0.9034], ["O", 0.9665, 0.4552, 0.9643], ["Al", 0.1421, 0.9104, 0.8744], ["O", 0.6671, 0.6227, 0.6955], ["Zr", 0.3691, 0.5666, 0.8272], ["Al", 0.707, 0.701, 0.9438], ["Al", 0.8379, 0.1296, 0.7762], ["Zr", 0.1685, 0.1919, 0.9338], ["O", 0.0008, 0.7468, 0.8116], ["Al", 0.3918, 0.311, 0.7756], ["Zr", 0.6564, 0.8949, 0.8355], ["O", 0.5354, 0.294, 0.8424], ["O", 0.6889, 0.0358, 0.9124], ["O", 0.577, 0.5383, 0.9582], ["O", 0.1246, 0.1526, 0.6987], ["O", 0.6623, 0.8267, 0.6492], ["O", 0.8558, 0.9292, 0.6928], ["Al", 0.1689, 0.6807, 0.665], ["Al", 0.6571, 0.9824, 0.9477], ["N", 0.8896, 0.771, 0.7492], ["Al", 0.8221, 0.5199, 0.6664], ["Al", 0.3553, 0.2264, 0.838], ["O", 0.1804, 0.3713, 0.9087], ["N", 0.1982, 0.5678, 0.8018], ["O", 0.0504, 0.8524, 0.7005], ["O", 0.509, 0.9534, 0.8559]]}, "structure_after_r2scan": {"lattice_angstrom": [[9.567, 5.524, 0.0], [-9.567, 5.524, 0.0], [0.0, 0.0, 45.962]], "sites_fractional": [["Ga", 0.9957, 0.504, 0.6091], ["Ga", 0.1685, 0.8353, 0.6089], ["Ga", 0.0049, 0.0004, 0.6107], ["Ga", 0.1425, 0.3219, 0.6147], ["Ga", 0.3329, 0.6671, 0.61], ["Ga", 0.3287, 0.1652, 0.61], ["Ga", 0.4928, 0.4959, 0.6105], ["Ga", 0.6696, 0.8328, 0.6081], ["Ga", 0.5053, 0.006, 0.6091], ["Ga", 0.6661, 0.3361, 0.6102], ["Ga", 0.8317, 0.6705, 0.6098], ["Ga", 0.8539, 0.178, 0.614], ["N", 0.1667, 0.6676, 0.5964], ["N", 0.3362, 0.0004, 0.5956], ["N", 0.1649, 0.1703, 0.5967], ["N", 0.3208, 0.4937, 0.5984], ["N", 0.5016, 0.8347, 0.5964], ["N", 0.4976, 0.3306, 0.5965], ["N", 0.663, 0.6639, 0.5958], ["N", 0.8373, 0.0028, 0.5975], ["N", 0.6774, 0.1724, 0.5982], ["N", 0.8298, 0.5037, 0.5962], ["N", 0.0002, 0.8333, 0.5959], ["N", 0.9985, 0.3436, 0.5946], ["Ga", 0.1666, 0.6664, 0.5539], ["Ga", 0.3339, 0.0003, 0.5536], ["Ga", 0.1666, 0.1682, 0.5545], ["Ga", 0.33, 0.4978, 0.5553], ["Ga", 0.5, 0.8335, 0.5538], ["Ga", 0.4997, 0.3329, 0.5542], ["Ga", 0.6661, 0.6657, 0.5537], ["Ga", 0.8347, 0.0017, 0.5546], ["Ga", 0.67, 0.1684, 0.5549], ["Ga", 0.8329, 0.5004, 0.5538], ["Ga", 0.9998, 0.8336, 0.5538], ["Ga", 0.0003, 0.3345, 0.5535], ["N", 0.0, 0.5, 0.54], ["N", 0.1667, 0.8333, 0.54], ["N", 0.0, 0.0, 0.54], ["N", 0.1667, 0.3333, 0.54], ["N", 0.3333, 0.6667, 0.54], ["N", 0.3333, 0.1667, 0.54], ["N", 0.5, 0.5, 0.54], ["N", 0.6667, 0.8333, 0.54], ["N", 0.5, 0.0, 0.54], ["N", 0.6667, 0.3333, 0.54], ["N", 0.8333, 0.6667, 0.54], ["N", 0.8333, 0.1667, 0.54], ["Ga", 0.0, 0.5, 0.4974], ["Ga", 0.1667, 0.8333, 0.4974], ["Ga", 0.0, 0.0, 0.4974], ["Ga", 0.1667, 0.3333, 0.4974], ["Ga", 0.3333, 0.6667, 0.4974], ["Ga", 0.3333, 0.1667, 0.4974], ["Ga", 0.5, 0.5, 0.4974], ["Ga", 0.6667, 0.8333, 0.4974], ["Ga", 0.5, 0.0, 0.4974], ["Ga", 0.6667, 0.3333, 0.4974], ["Ga", 0.8333, 0.6667, 0.4974], ["Ga", 0.8333, 0.1667, 0.4974], ["N", 0.1667, 0.6667, 0.4835], ["N", 0.3333, 1.0, 0.4835], ["N", 0.1667, 0.1667, 0.4835], ["N", 0.3333, 0.5, 0.4835], ["N", 0.5, 0.8333, 0.4835], ["N", 0.5, 0.3333, 0.4835], ["N", 0.6667, 0.6667, 0.4835], ["N", 0.8333, 1.0, 0.4835], ["N", 0.6667, 0.1667, 0.4835], ["N", 0.8333, 0.5, 0.4835], ["N", 0.0, 0.8333, 0.4835], ["N", 1.0, 0.3333, 0.4835], ["Ga", 0.1667, 0.6667, 0.4409], ["Ga", 0.3333, 1.0, 0.4409], ["Ga", 0.1667, 0.1667, 0.4409], ["Ga", 0.3333, 0.5, 0.4409], ["Ga", 0.5, 0.8333, 0.4409], ["Ga", 0.5, 0.3333, 0.4409], ["Ga", 0.6667, 0.6667, 0.4409], ["Ga", 0.8333, 1.0, 0.4409], ["Ga", 0.6667, 0.1667, 0.4409], ["Ga", 0.8333, 0.5, 0.4409], ["Ga", 0.0, 0.8333, 0.4409], ["Ga", 1.0, 0.3333, 0.4409], ["N", 0.0, 0.5, 0.427], ["N", 0.1667, 0.8333, 0.427], ["N", 0.0, 0.0, 0.427], ["N", 0.1667, 0.3333, 0.427], ["N", 0.3333, 0.6667, 0.427], ["N", 0.3333, 0.1667, 0.427], ["N", 0.5, 0.5, 0.427], ["N", 0.6667, 0.8333, 0.427], ["N", 0.5, 0.0, 0.427], ["N", 0.6667, 0.3333, 0.427], ["N", 0.8333, 0.6667, 0.427], ["N", 0.8333, 0.1667, 0.427], ["Ga", 0.0, 0.5, 0.3844], ["Ga", 0.1667, 0.8333, 0.3844], ["Ga", 0.0, 0.0, 0.3844], ["Ga", 0.1667, 0.3333, 0.3844], ["Ga", 0.3333, 0.6667, 0.3844], ["Ga", 0.3333, 0.1667, 0.3844], ["Ga", 0.5, 0.5, 0.3844], ["Ga", 0.6667, 0.8333, 0.3844], ["Ga", 0.5, 0.0, 0.3844], ["Ga", 0.6667, 0.3333, 0.3844], ["Ga", 0.8333, 0.6667, 0.3844], ["Ga", 0.8333, 0.1667, 0.3844], ["N", 0.1667, 0.6667, 0.3705], ["N", 0.3333, 1.0, 0.3705], ["N", 0.1667, 0.1667, 0.3705], ["N", 0.3333, 0.5, 0.3705], ["N", 0.5, 0.8333, 0.3705], ["N", 0.5, 0.3333, 0.3705], ["N", 0.6667, 0.6667, 0.3705], ["N", 0.8333, 1.0, 0.3705], ["N", 0.6667, 0.1667, 0.3705], ["N", 0.8333, 0.5, 0.3705], ["N", 0.0, 0.8333, 0.3705], ["N", 1.0, 0.3333, 0.3705], ["H", 0.3333, 1.0, 0.3483], ["H", 0.1667, 0.1667, 0.3483], ["H", 0.3333, 0.5, 0.3483], ["H", 0.5, 0.8333, 0.3483], ["H", 0.6667, 0.6667, 0.3483], ["H", 0.6667, 0.1667, 0.3483], ["H", 0.8333, 0.5, 0.3483], ["H", 0.0, 0.8333, 0.3483], ["H", 1.0, 0.3333, 0.3483], ["Ga", 0.9949, 0.495, 0.0027], ["Ga", 0.171, 0.8314, 0.001], ["Ga", 0.0062, 0.0002, 0.0007], ["Ga", 0.1649, 0.3303, 0.0018], ["Ga", 0.3313, 0.6599, 0.9999], ["Ga", 0.3336, 0.1716, 0.9974], ["Ga", 0.5082, 0.5017, 0.9966], ["Ga", 0.6673, 0.8302, 0.0013], ["Ga", 0.4963, 0.9937, 0.0002], ["Ga", 0.6608, 0.3292, 0.9988], ["Ga", 0.8372, 0.6688, 0.9998], ["Ga", 0.8301, 0.1632, 0.0023], ["N", 0.1651, 0.6625, 0.0146], ["N", 0.3343, 0.0031, 0.0128], ["N", 0.1689, 0.1665, 0.0147], ["N", 0.3381, 0.4971, 0.0127], ["N", 0.4988, 0.8274, 0.0145], ["N", 0.4999, 0.3344, 0.013], ["N", 0.6707, 0.6671, 0.0139], ["N", 0.8363, 0.9978, 0.0137], ["N", 0.6612, 0.1631, 0.0145], ["N", 0.828, 0.4985, 0.0136], ["N", 0.0042, 0.8319, 0.0143], ["N", 0.9974, 0.3291, 0.0156], ["Ga", 0.1668, 0.6665, 0.0568], ["Ga", 0.334, 0.0017, 0.0559], ["Ga", 0.1677, 0.1668, 0.0566], ["Ga", 0.3352, 0.5, 0.0558], ["Ga", 0.4998, 0.8325, 0.0567], ["Ga", 0.4999, 0.3338, 0.0555], ["Ga", 0.6668, 0.666, 0.0563], ["Ga", 0.8341, 0.9997, 0.0566], ["Ga", 0.6653, 0.1666, 0.0566], ["Ga", 0.8317, 0.4998, 0.0563], ["Ga", 0.0004, 0.8329, 0.0566], ["Ga", 0.9999, 0.3326, 0.0574], ["N", 0.0, 0.5, 0.0704], ["N", 0.1667, 0.8333, 0.0704], ["N", 0.0, 0.0, 0.0704], ["N", 0.1667, 0.3333, 0.0704], ["N", 0.3333, 0.6667, 0.0704], ["N", 0.3333, 0.1667, 0.0704], ["N", 0.5, 0.5, 0.0704], ["N", 0.6667, 0.8333, 0.0704], ["N", 0.5, 0.0, 0.0704], ["N", 0.6667, 0.3333, 0.0704], ["N", 0.8333, 0.6667, 0.0704], ["N", 0.8333, 0.1667, 0.0704], ["Ga", 0.0, 0.5, 0.113], ["Ga", 0.1667, 0.8333, 0.113], ["Ga", 0.0, 0.0, 0.113], ["Ga", 0.1667, 0.3333, 0.113], ["Ga", 0.3333, 0.6667, 0.113], ["Ga", 0.3333, 0.1667, 0.113], ["Ga", 0.5, 0.5, 0.113], ["Ga", 0.6667, 0.8333, 0.113], ["Ga", 0.5, 0.0, 0.113], ["Ga", 0.6667, 0.3333, 0.113], ["Ga", 0.8333, 0.6667, 0.113], ["Ga", 0.8333, 0.1667, 0.113], ["N", 0.1667, 0.6667, 0.1269], ["N", 0.3333, 1.0, 0.1269], ["N", 0.1667, 0.1667, 0.1269], ["N", 0.3333, 0.5, 0.1269], ["N", 0.5, 0.8333, 0.1269], ["N", 0.5, 0.3333, 0.1269], ["N", 0.6667, 0.6667, 0.1269], ["N", 0.8333, 1.0, 0.1269], ["N", 0.6667, 0.1667, 0.1269], ["N", 0.8333, 0.5, 0.1269], ["N", 0.0, 0.8333, 0.1269], ["N", 1.0, 0.3333, 0.1269], ["Ga", 0.1667, 0.6667, 0.1695], ["Ga", 0.3333, 1.0, 0.1695], ["Ga", 0.1667, 0.1667, 0.1695], ["Ga", 0.3333, 0.5, 0.1695], ["Ga", 0.5, 0.8333, 0.1695], ["Ga", 0.5, 0.3333, 0.1695], ["Ga", 0.6667, 0.6667, 0.1695], ["Ga", 0.8333, 1.0, 0.1695], ["Ga", 0.6667, 0.1667, 0.1695], ["Ga", 0.8333, 0.5, 0.1695], ["Ga", 0.0, 0.8333, 0.1695], ["Ga", 1.0, 0.3333, 0.1695], ["N", 0.0, 0.5, 0.1834], ["N", 0.1667, 0.8333, 0.1834], ["N", 0.0, 0.0, 0.1834], ["N", 0.1667, 0.3333, 0.1834], ["N", 0.3333, 0.6667, 0.1834], ["N", 0.3333, 0.1667, 0.1834], ["N", 0.5, 0.5, 0.1834], ["N", 0.6667, 0.8333, 0.1834], ["N", 0.5, 0.0, 0.1834], ["N", 0.6667, 0.3333, 0.1834], ["N", 0.8333, 0.6667, 0.1834], ["N", 0.8333, 0.1667, 0.1834], ["Ga", 0.0, 0.5, 0.226], ["Ga", 0.1667, 0.8333, 0.226], ["Ga", 0.0, 0.0, 0.226], ["Ga", 0.1667, 0.3333, 0.226], ["Ga", 0.3333, 0.6667, 0.226], ["Ga", 0.3333, 0.1667, 0.226], ["Ga", 0.5, 0.5, 0.226], ["Ga", 0.6667, 0.8333, 0.226], ["Ga", 0.5, 0.0, 0.226], ["Ga", 0.6667, 0.3333, 0.226], ["Ga", 0.8333, 0.6667, 0.226], ["Ga", 0.8333, 0.1667, 0.226], ["N", 0.1667, 0.6667, 0.24], ["N", 0.3333, 1.0, 0.24], ["N", 0.1667, 0.1667, 0.24], ["N", 0.3333, 0.5, 0.24], ["N", 0.5, 0.8333, 0.24], ["N", 0.5, 0.3333, 0.24], ["N", 0.6667, 0.6667, 0.24], ["N", 0.8333, 1.0, 0.24], ["N", 0.6667, 0.1667, 0.24], ["N", 0.8333, 0.5, 0.24], ["N", 0.0, 0.8333, 0.24], ["N", 1.0, 0.3333, 0.24], ["H", 0.3333, 1.0, 0.2621], ["H", 0.1667, 0.1667, 0.2621], ["H", 0.3333, 0.5, 0.2621], ["H", 0.5, 0.8333, 0.2621], ["H", 0.6667, 0.6667, 0.2621], ["H", 0.6667, 0.1667, 0.2621], ["H", 0.8333, 0.5, 0.2621], ["H", 0.0, 0.8333, 0.2621], ["H", 1.0, 0.3333, 0.2621], ["O", 0.5613, 0.6824, 0.8527], ["Al", 0.3112, 0.7952, 0.9417], ["Zr", 0.4969, 0.1673, 0.6752], ["O", 0.859, 0.1505, 0.6966], ["Al", 0.5442, 0.0274, 0.8913], ["O", 0.6753, 0.8345, 0.9595], ["O", 0.2932, 0.1569, 0.8012], ["O", 0.1248, 0.7219, 0.7644], ["O", 0.4441, 0.3042, 0.6968], ["O", 0.9823, 0.5332, 0.6501], ["O", 0.3115, 0.3523, 0.8485], ["O", 0.7686, 0.805, 0.8115], ["O", 0.0516, 0.0012, 0.9617], ["Al", 0.8875, 0.9007, 0.8905], ["Al", 0.8321, 0.8577, 0.7759], ["O", 0.3143, 0.6008, 0.7498], ["Al", 0.969, 0.0907, 0.6736], ["O", 0.3374, 0.2117, 0.9581], ["Zr", 0.7026, 0.3642, 0.8589], ["Zr", 0.9991, 0.5616, 0.7975], ["N", 0.3074, 0.9016, 0.8043], ["Zr", 0.1129, 0.4659, 0.9354], ["N", 0.6112, 0.1641, 0.7082], ["O", 0.7799, 0.1408, 0.9629], ["O", 0.2001, 0.9773, 0.7445], ["O", 0.1681, 0.5223, 0.6797], ["O", 0.2049, 0.791, 0.864], ["Al", 0.277, 0.7071, 0.885], ["O", 0.2656, 0.0383, 0.8551], ["N", 0.7874, 0.967, 0.7525], ["Al", 0.3127, 0.4041, 0.8851], ["Al", 0.8988, 0.2558, 0.8236], ["Al", 0.2843, 0.9041, 0.723], ["O", 0.295, 0.57, 0.8697], ["O", 0.709, 0.1872, 0.8701], ["Zr", 0.6909, 0.3207, 0.7397], ["N", 0.9932, 0.236, 0.6473], ["O", 0.9818, 0.2734, 0.7885], ["O", 0.3168, 0.0057, 0.6923], ["Al", 0.3414, 0.9319, 0.8417], ["Al", 0.6316, 0.6112, 0.8779], ["O", 0.7439, 0.7386, 0.906], ["Al", 0.1647, 0.9658, 0.6688], ["O", 0.0596, 0.886, 0.9092], ["O", 0.7634, 0.0796, 0.8128], ["O", 0.4795, 0.9359, 0.9611], ["Al", 0.2806, 0.2817, 0.7108], ["Zr", 0.9706, 0.6605, 0.7306], ["Al", 0.7509, 0.7592, 0.6732], ["O", 0.29, 0.6409, 0.9607], ["O", 0.0252, 0.9891, 0.6504], ["O", 0.7441, 0.5855, 0.8529], ["O", 0.5227, 0.8283, 0.6979], ["Zr", 0.9898, 0.954, 0.7284], ["N", 0.8569, 0.4726, 0.7032], ["O", 0.1761, 0.8257, 0.9596], ["O", 0.1985, 0.7303, 0.7049], ["Zr", 0.5036, 0.3065, 0.9222], ["Zr", 0.8719, 0.1655, 0.8877], ["O", 0.1572, 0.8192, 0.6491], ["O", 0.5374, 0.3235, 0.7609], ["Al", 0.8564, 0.7374, 0.8327], ["O", 0.4889, 0.4875, 0.8979], ["O", 0.7348, 0.177, 0.7558], ["O", 0.9855, 0.2539, 0.8541], ["O", 0.4725, 0.487, 0.6485], ["Zr", 0.3344, 0.6403, 0.7085], ["O", 0.1377, 0.3175, 0.9622], ["Al", 0.5174, 0.8515, 0.6603], ["Zr", 0.6823, 0.0243, 0.7202], ["Zr", 0.1751, 0.404, 0.7667], ["Al", 0.5012, 0.4791, 0.6843], ["O", 0.6729, 0.3522, 0.6514], ["O", 0.8626, 0.7182, 0.9591], ["O", 0.6852, 0.4135, 0.8997], ["O", 0.066, 0.3806, 0.7296], ["O", 0.3593, 0.434, 0.7926], ["O", 0.4745, 0.7522, 0.8072], ["Zr", 0.1517, 0.9285, 0.786], ["Zr", 0.9751, 0.3663, 0.6909], ["O", 0.2558, 0.2781, 0.7486], ["Zr", 0.3354, 0.7669, 0.7796], ["O", 0.7853, 0.9527, 0.8677], ["O", 0.4104, 0.8857, 0.7429], ["O", 0.8757, 0.4877, 0.7627], ["O", 0.9637, 0.8598, 0.8597], ["Al", 0.0357, 0.8463, 0.946], ["O", 0.3436, 0.7228, 0.65], ["O", 0.8651, 0.3998, 0.8262], ["O", 0.8175, 0.6648, 0.6508], ["O", 0.3122, 0.1196, 0.6484], ["O", 0.3516, 0.4658, 0.7028], ["O", 0.4878, 0.1356, 0.9072], ["O", 0.9689, 0.0656, 0.9093], ["O", 0.4012, 0.8492, 0.9075], ["Al", 0.8048, 0.3039, 0.9469], ["O", 0.0107, 0.9956, 0.7796], ["O", 0.6572, 0.3123, 0.9582], ["O", 0.1653, 0.6451, 0.9157], ["O", 0.9105, 0.326, 0.9167], ["O", 0.5332, 0.0129, 0.6498], ["O", 0.3031, 0.2385, 0.903], ["O", 0.9567, 0.447, 0.964], ["Al", 0.1267, 0.8931, 0.874], ["O", 0.6559, 0.6175, 0.6959], ["Zr", 0.3561, 0.5519, 0.8267], ["Al", 0.6989, 0.6941, 0.9437], ["Al", 0.8274, 0.1159, 0.776], ["Zr", 0.158, 0.1829, 0.9334], ["O", 0.9846, 0.7294, 0.8115], ["Al", 0.3799, 0.2958, 0.7759], ["Zr", 0.6437, 0.8813, 0.8352], ["O", 0.5197, 0.2784, 0.8427], ["O", 0.6779, 0.0248, 0.9121], ["O", 0.5684, 0.5337, 0.9581], ["O", 0.12, 0.14, 0.6982], ["O", 0.6548, 0.8193, 0.649], ["O", 0.8477, 0.9201, 0.6925], ["Al", 0.1622, 0.6741, 0.6654], ["Al", 0.6483, 0.9749, 0.9475], ["N", 0.8851, 0.762, 0.7496], ["Al", 0.8171, 0.5118, 0.666], ["Al", 0.3395, 0.2107, 0.8381], ["O", 0.1663, 0.3581, 0.9084], ["N", 0.1876, 0.5527, 0.802], ["O", 0.04, 0.8416, 0.7002], ["O", 0.496, 0.9404, 0.8555]]}, "definitions": "The barrier for holes is the channel's valence edge less the insulator's, and that for electrons is the insulator's conduction edge less the channel's. By our own rule, the glass's valence edge passes over one filled level for every 20 anions, which in oxides usually puts it 0.2 to 0.7 eV under the highest, and with nitrogen can put it further. Its conduction edge passes over up to as many empty levels that are spread over fewer than ten atoms.", "run_times": ["r²SCAN and HSE06 on the channel's crystal (4 atoms): 11 s on 16 vCPUs (Intel Xeon).", "melt, quench and vibrations of the glass with PET-MAD, 6 runs (118 atoms): 1,166 to 4,016 s each on 4 vCPUs (AMD EPYC, Intel Xeon).", "r²SCAN relaxation of the glass in the DFT code, 6 runs (118 atoms): 136 to 766 s each on 16 vCPUs (AMD EPYC, Intel Xeon).", "levels of the glass in the DFT code, once with HSE06 and twice with dielectric-dependent PBE0, 6 runs (118 atoms): 195 to 764 s each on 16 vCPUs (AMD EPYC, Intel Xeon).", "melt and quench of the insulator on the channel with PET-MAD, 10 runs (295 atoms): 1,204 to 1,750 s each on 16 vCPUs (AMD EPYC, Intel Xeon).", "r²SCAN relaxation of the stack in the DFT code, 10 runs (385 atoms): 396 to 827 s each on 16 vCPUs (Intel Xeon)."]}